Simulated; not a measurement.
{"material": "amorphous Si₀.₇Ti₀.₃O₂ on monolayer MoS₂", "family": "amorphous insulators on monolayer channels", "design": {"channel": "MoS2", "host": "Si", "guest": "Ti", "share": 0.3, "nitrogen": 0}, "what": "one cell of amorphous Si₀.₇Ti₀.₃O₂", "formula": "Ti11O74Si26", "method": "Quenched from the melt with the learned potential PET-MAD, which also gave the vibrations, and relaxed with its cell in r²SCAN (our DFT code). The gap with vibrations is from one snapshot, so its difference from the gap at rest is noisy. A gap is at Γ. It passes over one filled level for every 20 anions, and up to as many empty ones that are spread over fewer than ten atoms. The optical permittivity is from r²SCAN in VASP.", "check_against_measurements": {"summary": "This method failed its check, against 20 barriers for holes by photoemission on MoS₂ and WS₂ of one or more layers. A change of insulator was 1.31 eV off (root mean square), where 0.5 was allowed and predicting no change gives 1.28. The values were 1.0 eV off, and the worst, one each of TiO₂ and ZnO, 2.5 eV. Three changes of channel on silica were 0.95 eV off, against 0.57. Six conduction edges by internal photoemission were from 0.4 eV too low to 1.4 eV too high. These figures are from before hydrogen was tethered to the anions in the melt. The channel's gap, which the barrier for electrons subtracts, is unchecked, as are the density, the permittivity and the bonds.", "properties": {}}, "caveats": ["By our own rule, a cell is partly crystallised if its cations' strongest Bragg peak is over half a perfect crystal's. Glassy ones have 0.15 to 0.4 of it, and some lie between.", "The hybrid's gaps of these glasses can miss those of real films by about 2 eV either way. Silica's is 9.9 eV against a measured 8.9 (Afanas'ev and Stesmans, 2000)."], "quench_ps": 13.8, "partly_crystallised": false, "density_g_cm3": 2.279, "optical_permittivity_zz": 2.465, "gap_ev": {"r2scan": 4.332, "hse06": 5.627, "dielectric_dependent_pbe0": 8.027, "dielectric_dependent_pbe0_with_vibrations": 7.649}, "cations": {"Si": {"anions_around": 4.0, "median_bond_angstrom": 1.619}, "Ti": {"anions_around": 4.273, "median_bond_angstrom": 1.819}}, "largest_force_left_ev_angstrom": 0.041, "structure_from_learned_potential": {"lattice_angstrom": [[12.088, 0.0, 0.0], [0.0, 12.088, 0.0], [0.0, 0.0, 12.088]], "sites_fractional": [["Si", 0.9069, 0.2194, 0.3625], ["O", 0.801, 0.0754, 0.7376], ["Ti", 0.3479, 0.9019, 0.0406], ["O", 0.4874, 0.3976, 0.6762], ["O", 0.4082, 0.6002, 0.6193], ["Si", 0.477, 0.7918, 0.436], ["Si", 0.6485, 0.5056, 0.8583], ["O", 0.9492, 0.9704, 0.1424], ["O", 0.6232, 0.4066, 0.3276], ["O", 0.1832, 0.9537, 0.3044], ["O", 0.3419, 0.5139, 0.787], ["Si", 0.4342, 0.1744, 0.3971], ["Ti", 0.6628, 0.0703, 0.7106], ["O", 0.1482, 0.8957, 0.512], ["O", 0.2562, 0.9133, 0.9231], ["O", 0.0136, 0.1517, 0.7143], ["O", 0.6811, 0.7648, 0.724], ["O", 0.7657, 0.563, 0.8445], ["O", 0.9402, 0.1231, 0.4506], ["Si", 0.4978, 0.5039, 0.0674], ["O", 0.2181, 0.3274, 0.3804], ["O", 0.0925, 0.3478, 0.7531], ["Si", 0.114, 0.8749, 0.3844], ["Si", 0.8698, 0.6213, 0.5205], ["O", 0.968, 0.5069, 0.8388], ["O", 0.9848, 0.6376, 0.4532], ["O", 0.604, 0.5061, 0.985], ["O", 0.2227, 0.1776, 0.7861], ["O", 0.3599, 0.7708, 0.1164], ["O", 0.5626, 0.8112, 0.1809], ["Si", 0.4596, 0.726, 0.194], ["Ti", 0.1144, 0.3856, 0.2908], ["O", 0.5812, 0.0193, 0.8229], ["O", 0.3202, 0.0031, 0.1457], ["O", 0.1012, 0.5345, 0.3017], ["Si", 0.0466, 0.6526, 0.3346], ["Si", 0.6758, 0.1375, 0.1041], ["O", 0.475, 0.2513, 0.2971], ["Ti", 0.9555, 0.0126, 0.7339], ["O", 0.3453, 0.3263, 0.8922], ["O", 0.6051, 0.2065, 0.6833], ["O", 0.9085, 0.7791, 0.019], ["Ti", 0.8901, 0.9831, 0.4568], ["Si", 0.4579, 0.5231, 0.714], ["O", 0.0165, 0.1661, 0.0702], ["O", 0.8035, 0.527, 0.4489], ["Si", 0.0913, 0.4698, 0.8066], ["Si", 0.2953, 0.2023, 0.8947], ["Si", 0.9518, 0.8066, 0.8939], ["Ti", 0.2566, 0.5596, 0.6269], ["O", 0.1294, 0.3406, 0.1475], ["Si", 0.137, 0.2129, 0.106], ["O", 0.7364, 0.9889, 0.3977], ["O", 0.433, 0.7282, 0.3267], ["Ti", 0.6558, 0.902, 0.2489], ["Si", 0.5678, 0.326, 0.2362], ["Si", 0.9161, 0.0994, 0.1283], ["O", 0.3491, 0.0845, 0.3474], ["Si", 0.2567, 0.3059, 0.5074], ["O", 0.1716, 0.2337, 0.5818], ["O", 0.6378, 0.9656, 0.5851], ["O", 0.1394, 0.7493, 0.347], ["O", 0.5688, 0.7333, 0.5094], ["O", 0.381, 0.5084, 0.0011], ["O", 0.8012, 0.1198, 0.0604], ["O", 0.4817, 0.9445, 0.9947], ["O", 0.8812, 0.5743, 0.6468], ["O", 0.9704, 0.7005, 0.2343], ["O", 0.3756, 0.2419, 0.4962], ["O", 0.2491, 0.8104, 0.7315], ["O", 0.3801, 0.8451, 0.5093], ["O", 0.9946, 0.3184, 0.3466], ["O", 0.5498, 0.9049, 0.3849], ["Ti", 0.6834, 0.7966, 0.5945], ["O", 0.9816, 0.9006, 0.3696], ["O", 0.796, 0.2774, 0.4081], ["Ti", 0.251, 0.8114, 0.581], ["O", 0.6571, 0.3811, 0.8061], ["O", 0.6445, 0.0313, 0.1817], ["O", 0.5042, 0.3928, 0.1404], ["O", 0.1362, 0.5576, 0.717], ["O", 0.7802, 0.8318, 0.2205], ["O", 0.2168, 0.6744, 0.5409], ["O", 0.8062, 0.7385, 0.5216], ["O", 0.5563, 0.5729, 0.7869], ["O", 0.1009, 0.9603, 0.7561], ["O", 0.9143, 0.9292, 0.8565], ["O", 0.1799, 0.1489, 0.2164], ["O", 0.5452, 0.1135, 0.4475], ["Si", 0.1725, 0.8716, 0.8254], ["Si", 0.2593, 0.0492, 0.2545], ["O", 0.2205, 0.1932, 0.0052], ["O", 0.589, 0.1398, 0.0033], ["O", 0.399, 0.1196, 0.8989], ["O", 0.9073, 0.7178, 0.8058], ["Si", 0.3082, 0.4535, 0.9041], ["O", 0.6764, 0.3835, 0.5809], ["Si", 0.5129, 0.0575, 0.9296], ["Si", 0.6153, 0.0022, 0.4574], ["Ti", 0.723, 0.403, 0.4416], ["Si", 0.6081, 0.339, 0.6874], ["O", 0.9105, 0.9491, 0.5958], ["O", 0.2647, 0.427, 0.562], ["O", 0.661, 0.2477, 0.1785], ["O", 0.4986, 0.6059, 0.1534], ["Si", 0.8798, 0.5908, 0.7809], ["O", 0.8894, 0.1542, 0.2479], ["O", 0.0863, 0.7933, 0.8927], ["Ti", 0.9159, 0.8218, 0.1605], ["Si", 0.1234, 0.2258, 0.7083], ["O", 0.1758, 0.4687, 0.9137]]}, "structure_after_r2scan": {"lattice_angstrom": [[12.215, 0.157, -0.02], [0.157, 12.179, -0.117], [-0.02, -0.117, 11.959]], "sites_fractional": [["Si", 0.9055, 0.2223, 0.3615], ["O", 0.8069, 0.0834, 0.7427], ["Ti", 0.3527, 0.8982, 0.0373], ["O", 0.4924, 0.392, 0.6753], ["O", 0.4086, 0.5954, 0.6255], ["Si", 0.4804, 0.7928, 0.4371], ["Si", 0.6525, 0.5003, 0.8596], ["O", 0.9525, 0.9684, 0.1357], ["O", 0.6109, 0.4078, 0.334], ["O", 0.1891, 0.9465, 0.3051], ["O", 0.3438, 0.5018, 0.7887], ["Si", 0.4316, 0.1719, 0.3959], ["Ti", 0.6704, 0.0737, 0.7141], ["O", 0.1492, 0.8938, 0.5131], ["O", 0.2526, 0.9075, 0.9259], ["O", 0.0189, 0.1574, 0.7144], ["O", 0.6719, 0.763, 0.7317], ["O", 0.7662, 0.5592, 0.843], ["O", 0.9352, 0.134, 0.4585], ["Si", 0.5022, 0.5011, 0.0689], ["O", 0.2147, 0.3277, 0.3768], ["O", 0.0964, 0.3534, 0.7563], ["Si", 0.1139, 0.875, 0.3837], ["Si", 0.8646, 0.623, 0.5193], ["O", 0.9716, 0.5144, 0.8388], ["O", 0.9779, 0.6399, 0.4513], ["O", 0.609, 0.4963, 0.9877], ["O", 0.2276, 0.1826, 0.781], ["O", 0.3691, 0.7686, 0.1112], ["O", 0.5678, 0.8114, 0.1796], ["Si", 0.4681, 0.7265, 0.1913], ["Ti", 0.1103, 0.3849, 0.2871], ["O", 0.586, 0.0278, 0.8247], ["O", 0.3228, 0.9981, 0.1454], ["O", 0.0945, 0.5338, 0.2983], ["Si", 0.0407, 0.6531, 0.3326], ["Si", 0.6725, 0.1368, 0.1096], ["O", 0.4741, 0.2461, 0.2961], ["Ti", 0.9608, 0.0197, 0.7343], ["O", 0.3369, 0.3238, 0.9096], ["O", 0.6148, 0.2062, 0.6734], ["O", 0.9077, 0.7796, 0.0117], ["Ti", 0.8912, 0.994, 0.4565], ["Si", 0.4583, 0.5154, 0.7178], ["O", 0.0089, 0.1656, 0.0708], ["O", 0.796, 0.535, 0.443], ["Si", 0.0951, 0.4767, 0.8081], ["Si", 0.292, 0.2005, 0.8971], ["Si", 0.95, 0.8068, 0.8859], ["Ti", 0.2588, 0.5614, 0.6264], ["O", 0.1291, 0.3333, 0.1441], ["Si", 0.131, 0.2047, 0.1047], ["O", 0.7365, 0.9949, 0.402], ["O", 0.439, 0.731, 0.3246], ["Ti", 0.6571, 0.9035, 0.2491], ["Si", 0.5629, 0.3247, 0.2399], ["Si", 0.9134, 0.096, 0.1278], ["O", 0.3458, 0.0851, 0.3459], ["Si", 0.2547, 0.3078, 0.5048], ["O", 0.1696, 0.2397, 0.5785], ["O", 0.64, 0.9656, 0.5908], ["O", 0.1321, 0.7476, 0.3469], ["O", 0.5662, 0.7303, 0.5145], ["O", 0.386, 0.5107, 0.0023], ["O", 0.7962, 0.115, 0.0635], ["O", 0.4832, 0.9434, 0.9896], ["O", 0.879, 0.5697, 0.6435], ["O", 0.9666, 0.7025, 0.2309], ["O", 0.3727, 0.2426, 0.4951], ["O", 0.2487, 0.8068, 0.7304], ["O", 0.3819, 0.8486, 0.508], ["O", 0.9942, 0.3148, 0.3393], ["O", 0.5576, 0.9006, 0.3898], ["Ti", 0.6764, 0.7961, 0.6016], ["O", 0.9847, 0.9114, 0.3682], ["O", 0.7951, 0.2876, 0.3985], ["Ti", 0.2547, 0.8106, 0.5786], ["O", 0.6642, 0.3767, 0.8046], ["O", 0.6406, 0.0342, 0.1882], ["O", 0.5012, 0.3918, 0.1424], ["O", 0.14, 0.5613, 0.718], ["O", 0.7839, 0.8396, 0.219], ["O", 0.2235, 0.6742, 0.536], ["O", 0.8016, 0.7406, 0.5298], ["O", 0.5553, 0.5648, 0.792], ["O", 0.1036, 0.9643, 0.7598], ["O", 0.9148, 0.9293, 0.8494], ["O", 0.1726, 0.1385, 0.2144], ["O", 0.5394, 0.1083, 0.4496], ["Si", 0.1711, 0.8692, 0.8248], ["Si", 0.2578, 0.0435, 0.254], ["O", 0.2115, 0.1799, 0.0011], ["O", 0.5825, 0.1397, 0.011], ["O", 0.3973, 0.1187, 0.8994], ["O", 0.9, 0.7182, 0.7998], ["Si", 0.3085, 0.4532, 0.9099], ["O", 0.6817, 0.3879, 0.5809], ["Si", 0.5117, 0.0583, 0.9317], ["Si", 0.6166, 0.0018, 0.4623], ["Ti", 0.7198, 0.4106, 0.4388], ["Si", 0.615, 0.3379, 0.6838], ["O", 0.9178, 0.9575, 0.5946], ["O", 0.2653, 0.4286, 0.56], ["O", 0.6605, 0.2491, 0.1833], ["O", 0.5089, 0.6054, 0.1534], ["Si", 0.8776, 0.5904, 0.779], ["O", 0.8887, 0.1445, 0.2527], ["O", 0.0832, 0.7903, 0.8831], ["Ti", 0.9167, 0.823, 0.1545], ["Si", 0.1256, 0.2314, 0.7073], ["O", 0.178, 0.4784, 0.9173]]}, "run_times": ["r²SCAN and HSE06 on the channel in our DFT code, 2 runs (3 to 12 atoms): 8 to 30 s each on 16 vCPUs (AMD EPYC, Intel Xeon).", "melt, quench and vibrations of the glass with PET-MAD, 6 runs (111 atoms): 951 to 2,157 s each on 4 vCPUs (AMD EPYC, Intel Xeon).", "r²SCAN relaxation of the glass in our DFT code, 6 runs (111 atoms): 108 to 285 s each on 16 vCPUs (AMD EPYC).", "levels of the glass in our DFT code, once with HSE06 and twice with dielectric-dependent PBE0, 6 runs (111 atoms): 272 to 908 s each on 16 vCPUs (AMD EPYC, Intel Xeon).", "melt and quench of the film with PET-MAD, 16 runs (132 atoms): 1,597 to 3,472 s each on 4 vCPUs (AMD EPYC).", "relaxation of the sheet on the film with PET-MAD and D3, 16 runs (168 atoms): 308 to 651 s each on 4 vCPUs (AMD EPYC).", "r²SCAN+rVV10 relaxation of the stack in our DFT code, 16 runs (168 atoms): 65 to 126 s each on 16 vCPUs (AMD EPYC)."]}